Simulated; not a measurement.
{"reaction": "[LiBr]2 → 2 LiBr", "what": "Splitting the dimer of lithium bromide, in the gas", "about": "Each species is calculated as one uncharged molecule in vacuum, in its lowest form found, whatever its form in a real solid, liquid or vapour. Molecules are chosen to fill series, and some have never been made.", "series": ["Splitting the dimer of MBr, in the gas", "Splitting the dimer of LiZ, in the gas"], "method": {"program": "The DFT code, in Gaussian basis sets, with all electrons and scalar relativity (X2C).", "structures": "Shapes, conformers and spins were searched with the learned potential OrbMol-v2. The lowest few of each spin were then relaxed in PBE0-D3(BJ), which also gave the harmonic vibrations. That used x2c-TZVPPall on C and H, and the energies' basis on other atoms.", "energies": "Single points on those structures, each with a search for lower electronic states, in x2c-TZVPPall (quadruple zeta from K on) with added diffuse functions, and with no counterpoise correction. Open shells are unrestricted, and so is a singlet where that lowers it. Each species has the spin that is lowest in ωB97M-V, which is the main method. ωB97M(2) is a double hybrid.", "CCSD(T)": "On restricted Hartree–Fock orbitals, in x2c-TZVPPall, plus MP2's change on going to x2c-QZVPPall with added diffuse functions. Hf to Hg instead have cc-pwCVTZ-PP and cc-pwCVQZ-PP, with core potentials. The valence is correlated, with any shells just under it, and the rest is frozen. It isn't extrapolated to a complete basis.", "thermal_terms": "An ideal gas at 1 bar, of rigid rotors with PBE0-D3(BJ)'s unscaled harmonic vibrations. The entropy of modes under about 100 cm⁻¹ is damped by Grimme's formula. Only one conformer counts, so entropies and free energies of floppy molecules are rough. All the methods share these terms, and the spin–orbit shift.", "charges_and_bond_orders": "Intrinsic charges and spin populations come from the DFT code's own form of intrinsic atomic orbitals, and bond orders are Wiberg–Mayer indices in similar orbitals.", "spin_orbit_coupling": "Only degenerate radicals' first-order lowering is counted, from their PBE0 orbitals, or for a free atom from the DFT code's built-in PBE atom."}, "check_against_measurements": "On 20 measured enthalpies of splitting dimers (halides of Li, Na, K, Al, Ga, In, Sn and Fe, and Al2Me6), ωB97M-V is off by a mean of 5 kJ/mol (3.1%), and passes the marks that were set beforehand. Its changes between like molecules are 14% off, and 28 of the 28 clear ones have the right sign. The other methods' mean errors are PBE0-D3(BJ) 3.7%, r²SCAN-D4 3.7%, ωB97M(2) 2.9%, CCSD(T) 1.5% on 12. CCSD(T)'s leaves out 2 cases with a free Cu atom or opposed spins, withheld by a rule made after this check showed that such values can be far off.", "check_of_the_search": "Of 139 random reactions that were searched again, with 2.5 times the effort and other random starts, 0 of 263 species and 2 of 32 saddles came out over 4 kJ/mol lower. The largest fall in a barrier was 41 kJ/mol (13%). The reaction enthalpies moved by a mean of 0.1 kJ/mol (0.04%). That leaves out 1 whose repeat hadn't ended.", "products_less_reactants": {"enthalpy_at_298_K_kJ_per_mol": {"ωB97M-V": 198.0, "PBE0-D3(BJ)": 203.5, "r²SCAN-D4": 197.3, "ωB97M(2)": 199.0, "CCSD(T)": 201.6}, "agreement": "The 5 values agree on its sign. They span 6 kJ/mol, or 3% of ωB97M-V's.", "its_parts_kJ_per_mol": {"ωB97M-V electronic energy": 201.1, "spin–orbit shift": 0.0, "PBE0-D3(BJ) zero-point energy": -4.7, "heating to 298 K": 1.7}, "PBE0-D3(BJ)_entropy_at_298_K_J_per_mol_K": 133, "ωB97M-V_Gibbs_energy_at_1_bar_kJ_per_mol": {"298 K": 158, "500 K": 132, "700 K": 105}, "D3(BJ)_dispersion's_part_of_PBE0's_value_kJ_per_mol": 7.2}, "ceilings_on_the_rate": {"method": "A rough ceiling, as no path was searched: the equilibrium constant, times the rate at which the two products would rejoin if every collision of hard spheres 5 Å across did so, and at most kT/h. A barrier to rejoining, a change of spin or the need to line up makes the real rate lower, perhaps by powers of ten. It's the forward rate alone, in the high-pressure limit, so a small molecule at a reactor's pressure can be far slower, and a surface far faster. The rates aren't checked against measurements, and an error of 10 kJ/mol changes one 8-fold at 300 °C. The methods share their entropies, whose error can be tenfold too, and isn't in the spread.", "200 °C": {"log10_of_the_rate_per_s": {"ωB97M-V": -5.5, "PBE0-D3(BJ)": -6.1, "r²SCAN-D4": -5.4, "ωB97M(2)": -5.6, "CCSD(T)": -5.8}, "spread_across_methods_in_powers_of_ten": 0.7, "in_ωB97M-V": {"set_by": "the products' parting", "ΔH_kJ_per_mol": 197, "log10_of_the_prefactor_of_exp(−ΔH/RT)_per_s": 16.3}}, "300 °C": {"log10_of_the_rate_per_s": {"ωB97M-V": -1.7, "PBE0-D3(BJ)": -2.2, "r²SCAN-D4": -1.6, "ωB97M(2)": -1.8, "CCSD(T)": -2.0}, "spread_across_methods_in_powers_of_ten": 0.6, "in_ωB97M-V": {"set_by": "the products' parting", "ΔH_kJ_per_mol": 196, "log10_of_the_prefactor_of_exp(−ΔH/RT)_per_s": 16.2}}, "400 °C": {"log10_of_the_rate_per_s": {"ωB97M-V": 0.9, "PBE0-D3(BJ)": 0.5, "r²SCAN-D4": 1.0, "ωB97M(2)": 0.9, "CCSD(T)": 0.7}, "spread_across_methods_in_powers_of_ten": 0.5, "in_ωB97M-V": {"set_by": "the products' parting", "ΔH_kJ_per_mol": 195, "log10_of_the_prefactor_of_exp(−ΔH/RT)_per_s": 16.1}}}, "species": [{"species": "[LiBr]2", "name": "lithium bromide dimer", "formula": "Br2Li2", "spin": "singlet", "starts_relaxed": {"by the learned potential": 40, "by DFT, until clearly higher": 3}, "in_PBE0-D3(BJ)": {"bonds_to_the_centre": [{"ligand": "Br", "count": 2, "binds": "bridging", "distances_Å": {"Li–Br": [2.346, 2.346]}, "sum_of_those_bonds'_orders": 0.42, "ligand's_intrinsic_charge_e": -0.8}], "angles_degrees": {"Br–Li–Br": [111]}, "distance_between_the_centres_Å": 2.657, "bond_order_between_the_centres": 0.0, "centre's_charge_e": {"intrinsic": 0.8, "Bader": 0.9}, "dipole_moment_D": 0.01, "highest_filled_level_eV": -7.6, "orbital_gap_eV": 6.66, "zero_point_energy_kJ_per_mol": 11.5, "entropy_at_298_K_J_per_mol_K": 316, "strongest_harmonic_infrared_bands_[cm⁻¹,km/mol]": [[150, 77], [329, 155], [479, 220]], "atoms_Å": "Li 0.000 0.000 0.000; Br 0.051 -2.324 -0.318; Li 2.222 -1.444 -0.193; Br 2.172 0.881 0.123"}}, {"species": "LiBr", "name": "lithium bromide", "formula": "BrLi", "spin": "singlet", "starts_relaxed": {"by the learned potential": 8, "by DFT, until clearly higher": 1}, "in_PBE0-D3(BJ)": {"bonds_to_the_centre": [{"ligand": "Br", "count": 1, "distances_Å": {"Li–Br": 2.17}, "bond_order": 0.34, "relaxed_force_constant_N_per_m": 120, "ligand's_intrinsic_charge_e": -0.86}], "centre's_charge_e": {"intrinsic": 0.86, "Bader": 0.92}, "dipole_moment_D": 7.12, "highest_filled_level_eV": -6.77, "orbital_gap_eV": 5.36, "zero_point_energy_kJ_per_mol": 3.4, "entropy_at_298_K_J_per_mol_K": 224, "strongest_harmonic_infrared_bands_[cm⁻¹,km/mol]": [[566, 110]], "atoms_Å": "Li 0.000 0.000 0.000; Br -1.347 -1.680 -0.272"}}], "notes_on_the_results": {"remarks": ["The dimer is bridged by 2 Br."]}, "run_times": ["search over shapes, conformers and spins, with the learned potential OrbMol-v2, 2 runs (2 to 4 atoms): 10 to 29 s each on 4 vCPUs (AMD EPYC).", "PBE0-D3(BJ) relaxations and vibrations, in the DFT code, 2 runs (2 to 4 atoms): 14 to 109 s each on 4 vCPUs (AMD EPYC).", "single points in four functionals, with PBE0's charges and bond orders, in the DFT code, 2 runs (2 to 4 atoms): 16 to 59 s each on 4 vCPUs (AMD EPYC).", "CCSD(T) in a triple-zeta basis, and MP2 in a quadruple-zeta one, in the DFT code (4 atoms): 12 s on 8 vCPUs (AMD EPYC).", "CCSD(T) in a triple-zeta basis, and MP2 in a quadruple-zeta one, in the DFT code (2 atoms): 5 s on 4 vCPUs (AMD EPYC)."]}